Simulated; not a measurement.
{"formula": "TaFeRuGe", "space_group": "F-43m", "property": "Bader charges", "method": {"name": "r²SCAN, with Bader's analysis of the density", "program": "our DFT code", "known_error": "In our tests on over 100 crystals, our DFT code's and VASP's mean charges of an element differed by 0.01 e in the median, and by about 0.3 e at most, in perchlorates, where our DFT code's match a calculation with all the electrons."}, "notes": ["A Bader charge is not an oxidation state: in a salt it's usually smaller, and in an alloy it also counts how the atoms share the space.", "Our own script averages the atoms' charges, and gives any maximum of the density on a bond between two like atoms of a non-metal or metalloid to those atoms.", "Electrons between the atoms, as in an electride, count as an atom's unless the density has a maximum there.", "The values leave out spin–orbit coupling.", "The remaining notes are on the crystal's structure and ground state.", "r²SCAN puts the magnetic metals Cr, Fe and Co too low in energy beside many of their compounds, so one that has been made can seem unstable, most of all where that element is among its competing phases.", "r²SCAN can give a metal moments that are too large, or that the real one lacks, and can choose the wrong order."], "caution": "The crystal's structure or ground state is in some doubt; see the notes after the results.", "structure": {"cell": {"a": 6.077}, "sites": [["Ta", "4a", 0, 0, 0], ["Fe", "4c", 0.25, 0.25, 0.25], ["Ru", "4d", 0.75, 0.75, 0.75], ["Ge", "4b", 0.5, 0.5, 0.5]], "relaxed_in": "r²SCAN", "starting_structure": "a calculated one from the Open Quantum Materials Database"}, "values": {"mean_charges_e": {"Ta": 1.19, "Fe": -0.06, "Ru": -0.96, "Ge": -0.18}, "mean_basin_volumes_Å3": {"Ta": 13.2, "Fe": 11.8, "Ru": 16.8, "Ge": 14.4}}, "ground_state": {"method": "r²SCAN", "program": "our DFT code", "energy_above_hull_meV_per_atom": 102, "magnetic_order": "antiferromagnetic"}, "notes_on_the_results": {"notes": ["The remaining notes are on the crystal's structure and ground state.", "In its magnetic order, a distortion strains the crystal by up to 1.2%, which is averaged out in the structure that is given."]}, "run_times": {"this_property": ["Our DFT code, r²SCAN single point with Bader charges (8 atoms, 768 k-points, spin-polarised): 3.2 min on 4 vCPUs (Intel Xeon)."]}}